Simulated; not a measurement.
{"formula": "MgB2", "space_group": "P6/mmm", "property": "dilute substitutional solute", "of": {"solute": "Ir"}, "method": {"name": "r²SCAN supercell, relaxed in a fixed cell and corrected for its strain", "program": "dft", "known_error": "In pure non-magnetic metals, plain r²SCAN missed 22 measured heats of solution by 0.13 eV on average and up to 0.5, 32 changes of volume by 0.6 Å³ and up to 3.8, with transition metals' the worst, and 18 bindings with a vacancy by 0.07 eV and up to 0.2, and all three heats at saturation were 0.3 to 0.7 eV too high; no compound was checked."}, "notes": ["One atom of Ir took the place of one of Mg or B in a supercell of 72 atoms that repeats every 9.3 Å, and the atoms were relaxed in the fixed cell. Each of two unlike sites was calculated."], "values": {"replaces": "Mg", "heat_of_solution_from_its_element_eV": -0.58, "chemical_potential_of_the_replaced_atom_for_that_heat_from_its_element_eV": -0.22, "heat_of_solution_at_saturation_eV": 0.87, "change_of_volume_Å3_per_solute_atom": -6.0, "strongest_binding_with_a_neighbouring_vacancy_that_is_not_rare_at_that_chemical_potential_eV": 0.0, "that_vacancy_is_of": "B"}, "structure": {"cell": {"a": 3.068, "c": 3.514}, "sites": [["Mg", "1a", 0, 0, 0], ["B", "2d", "1/3", "2/3", 0.5]], "relaxed_in": "r²SCAN", "starting_structure": "a measured one from the Crystallography Open Database"}, "ground_state": {"method": "r²SCAN", "program": "dft", "energy_above_hull_meV_per_atom": 0, "magnetic_order": "none"}, "notes_on_the_results": {"notes": ["Its heat of solution on Mg is −0.58 eV, counted from fcc Ir (space group Fm-3m), so dissolving it gives off heat. That is for the growth of the host that favours the solute most, with a chemical potential, counted from the element at 0 K, of −0.22 eV for Mg, in equilibrium with solid MgB₄ from the Materials Project. The heat would be 0.72 eV on B, in the growth that favours each. So those differences needn't be site preferences. The Ir prefers the site of Mg to that of B by 1.40 eV where the host is grown poorest in Mg, and the site of Mg to that of B by 1.07 eV where it is poorest in B. At saturation the heat on Mg is 0.87 eV, with chemical potentials, counted from the elements at 0 K, of −1.31 eV for Ir and −0.08 eV for Mg, in equilibrium with solid Mg₂IrB₆ from OQMD. That heat depends on how stable solid Mg₂IrB₆ really is, for which only a predicted structure was used. The higher the heat at saturation, the less dissolves.", "With the Ir on Mg, relaxing moves the nearest atoms: 12 B by 0.04 Å inwards. The Ir stays on the site, and as nearest neighbours has 12 B at 2.45 Å. By the cell's stress and the host's bulk modulus, each atom of Ir would shrink the crystal by 6.0 Å³, or 62% of a mean atom's volume. For the fixed cell's strain, 0.02 eV has been taken off its energy there. For a large misfit, larger cells changed the heats by up to 0.2 eV in our three tests, and may change them by more. The Ir has next to no moment.", "On B the Ir would change the volume by +17.1 Å³, and has 3 B at 1.98 Å.", "Its binding energy with a vacancy of B at 2.49 Å is 0.00 eV, which is too little to tell from none. There the Ir, which is on Mg, moves 0.04 Å away from the empty site. With other neighbours it is 0.08 eV for Mg at 3.07 Å and −0.02 eV for Mg at 3.51 Å. Each is counted from the solute and the vacancy in cells of their own, with every cell corrected for its strain. A lone vacancy takes 1.66 eV on B and 2.44 eV on Mg, in the growth for which the heat of solution is given. A kind that takes over 0.3 eV more than the cheapest is rare, and its binding doesn't count.", "No site between the atoms was calculated. Each cell was relaxed again after the Ir, or a lone vacancy's neighbour, had been pushed 0.3 Å off its place, so that no symmetry could hold it. That gained no more than 0.02 eV. A lower form may still have been missed. Zero-point motion and the entropy of vibrations are left out."]}, "run_times": {"this_property": ["Choice of a supercell: 3 s on 16 vCPUs (AMD EPYC).", "r²SCAN single point, 3 runs (3 atoms, 6,144 k-points): 9 to 12 s each on 4 vCPUs (AMD EPYC), summing to 31 s.", "r²SCAN single point, 12 runs: from 19 s (72 atoms, 3×3×3 k-mesh, spin-polarised) to 3.1 min (71 atoms, 256 k-points) on 16 vCPUs (AMD EPYC), summing to 14 min.", "r²SCAN relaxation in a fixed cell, 21 runs (3×3×3 k-mesh): from 13 s (72 atoms, 4 steps) to 70 s (71 atoms, 8 steps) on 16 vCPUs (AMD EPYC), summing to 12 min.", "Together these used 7.1 vCPU-hours.", "Its runs, timed or not, include those on the perfect crystal, but not any shared ones behind its elements' energies and its competing phases."]}}